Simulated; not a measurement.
{"formula": "MgPd2Sb", "space_group": "Fm-3m", "property": "dilute substitutional solute", "of": {"solute": "Cu"}, "method": {"name": "r²SCAN supercell, relaxed in a fixed cell and corrected for its strain", "program": "dft", "known_error": "In pure non-magnetic metals, plain r²SCAN missed 22 measured heats of solution by 0.13 eV on average and up to 0.5, 32 changes of volume by 0.6 Å³ and up to 3.8, with transition metals' the worst, and 18 bindings with a vacancy by 0.07 eV and up to 0.2, and all three heats at saturation were 0.3 to 0.7 eV too high; no compound was checked."}, "notes": ["One atom of Cu took the place of one of Mg or Sb or Pd in a supercell of 64 atoms that repeats every 11.2 Å, and the atoms were relaxed in the fixed cell. Each of three unlike sites was calculated.", "The values leave out spin–orbit coupling."], "values": {"replaces": "Mg", "heat_of_solution_from_its_element_eV": 0.21, "chemical_potential_of_the_replaced_atom_for_that_heat_from_its_element_eV": -1.15, "heat_of_solution_at_saturation_eV": 0.21, "change_of_volume_Å3_per_solute_atom": -5.3}, "structure": {"cell": {"a": 6.49}, "sites": [["Mg", "4a", 0, 0, 0], ["Pd", "8c", 0.25, 0.25, 0.25], ["Sb", "4b", 0.5, 0.5, 0.5]], "relaxed_in": "r²SCAN", "starting_structure": "a calculated one from the Materials Cloud three-dimensional crystals database, as copied in the data set Massive Atomic Diversity"}, "ground_state": {"method": "r²SCAN", "program": "dft", "energy_above_hull_meV_per_atom": 31, "magnetic_order": "none"}, "notes_on_the_results": {"notes": ["Its heat of solution on Mg is 0.21 eV, counted from fcc Cu (space group Fm-3m). By these energies the host lies above a mixture of other phases, and so can't grow in equilibrium. The conditions that those would set stand in for its growth, with a chemical potential, counted from the element at 0 K, of −1.15 eV for Mg. The heat would be 0.42 eV on Sb and 0.61 eV on Pd. None of the compounds of Cu that were calculated would form first in that growth, so the heat at saturation is the same. The higher the heat at saturation, the less dissolves. The host lies 31 meV per atom above its competing phases of other formulas, and is taken as level with them for the chemical potentials, which is a convention: setting them by the host and some of those phases could move a heat by many times that much.", "With the Cu on Mg, relaxing moves the nearest atoms: 8 Pd by 0.06 Å inwards; 6 Sb by 0.01 Å inwards. The Cu stays on the site, and as nearest neighbours has 8 Pd at 2.75 Å and 6 Sb at 3.23 Å. By the cell's stress and the host's bulk modulus, each atom of Cu would shrink the crystal by 5.3 Å³, or 31% of a mean atom's volume. The Cu has next to no moment.", "On Sb the Cu would change the volume by −11.7 Å³, and has 8 Pd at 2.72 Å and 6 Mg at 3.19 Å. On Pd it would change the volume by −1.3 Å³, and has 4 Sb at 2.77 Å, 4 Mg at 2.84 Å and 6 Pd at 3.24 Å.", "No site between the atoms was calculated. Each cell was relaxed again after the Cu had been pushed 0.3 Å off its place, so that no symmetry could hold it. That gained no more than 0.02 eV. A lower form may still have been missed. Zero-point motion and the entropy of vibrations are left out."]}, "run_times": {"this_property": ["Choice of a supercell: 3 s on 16 vCPUs (AMD EPYC).", "r²SCAN single point, 3 runs (4 atoms, 2,000 k-points): 9 to 13 s each on 4 vCPUs (Intel Xeon), summing to 33 s.", "r²SCAN single point, 6 runs (64 atoms): from 19 s (3×3×3 k-mesh, spin-polarised) to 47 s (5×5×5 k-mesh) on 16 vCPUs, summing to 3.2 min.", "r²SCAN relaxation in a fixed cell, 9 runs (64 atoms, 3×3×3 k-mesh): from 12 s (3 steps) to 4.8 min (6 steps) on 16 vCPUs, summing to 14 min.", "Together these used 4.7 vCPU-hours.", "Its runs, timed or not, include those on the perfect crystal, but not any shared ones behind its elements' energies and its competing phases."]}}